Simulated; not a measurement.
{"subject": "A step of wet etching: the Al–O bond of Al(OH)₂(H₂O)–OAl(OH)₂(H₂O), attacked in water by H₃O⁺ (hydrolysis), with 3 further water molecules", "context": "The cluster is a free molecule that stands for one site of Al₂O₃, with no lattice to hold it. A metal starts with at most four neighbours here, fewer than it has in many solids, and so may react far more easily than its film. Its levels include its uptake of water, which is taken to be fast, so they aren't like for like with a nonmetal's. It can take up only the case's own few waters, which it shares with any second metal, so it may still have too few. The etchant is met in acid baths. Clusters and etchants are crossed systematically, so this needn't be a workable etch, and one step's rate isn't a film's etch rate.", "cluster_smiles": "[OH][Al]([OH])(<-[OH2])[O:2][Al:1]([OH])([OH])<-[OH2]", "etchant_smiles": "[OH3+:3]", "numbered_atoms": "1 is the centre, 2 leaves it, and 3 or an atom like it attacks. Protons on N, O, S and halogens are free to move, so the names are of the starting forms.", "total_charge": 1, "method": {"search": "A learned potential (OrbMol-v2), with a correction for the solvent that we fitted to DFT, searched at random for the complexes, intermediates and saddles, with protons passing directly or by way of the other molecules. It kept only paths on which the named etchant breaks the named bond, though a water may bind the centre too, and which leave the cluster's other bonds whole. So an attack by another of the molecules, on another bond or on a capping group may be faster. It also left out structures with a further bridge to a metal, which can be much lower. Most of that search ran on a quicker network that we taught to copy the potential, which then refined the lowest. A second search tried more of the waters on each metal, and other ways of sharing them and their protons, at the minima and saddles of the likelier paths, and a third did so again at those that then seemed to decide the barrier. DFT converged those that seemed clearly lower, and ωB97M-V chose among them. B3LYP-D4 binds each of a metal's ligands about 10 kJ/mol more weakly than ωB97M-V. That, and its liking for H₃O⁺, were then allowed for in choosing those forms, the paths and the side wells. All structures are closed shells, so no path by way of radicals, or of the solid's own electrons and holes, was searched.", "structures_and_vibrations": "B3LYP-D4 in PySCF, in a C-PCM continuum of water with SMD's radii (but at least 2 Å for metals), then converged the lowest candidates, followed each saddle downhill to both its ends by relaxations in short steps, and gave the vibrations, by differences of its forces. Its basis is def2-SVP on H to F, and def2-TZVP on heavier atoms without the main groups' f functions, with diffuse functions on N, chalcogens and halogens. Every structure, vibration and energy here is from DFT or beyond. ", "energies": "Final energies are single points by PySCF, in the def2-TZVPD basis with density fitting, in SMD's continuum of water at 25 °C, with SMD18's radii for Br and I and at least 2 Å for each metal. Elements past Kr have def2's scalar-relativistic core potentials, and there is no other relativity, no spin–orbit coupling and no counterpoise correction. The second continuum is C-PCM, with 1.2 times the van der Waals radii (1.32 Å for H, and at least 2.4 Å for metals) and no surface tensions. The values in a vacuum are on the same structures. There most ions with two or more negative charges don't bind their last electrons, which only the basis holds in. CCSD(T) is a composite estimate of its basis limit in a vacuum, with ωB97M-V's solvation energy added: Hartree–Fock in quadruple zeta, MP2's correlation extrapolated from triple and quadruple zeta (both by PySCF), and Psi4's DLPNO-CCSD(T) less its local MP2 in triple zeta, with its normal cut-offs, but for a tight one on pairs and looser ones on triples. The bases are jun-cc-pV(n+d)Z for H, B to F and Al to Cl, cc-pwCVnZ for the d block, and aug-cc-pwCVnZ less its highest diffuse shell for the heavier p block, with core potentials from Cu on. The d block's outer cores and the heavier p block's d shells are correlated, and other cores are frozen. On 14 small reactions of ours, the local approximation was 0.014 eV (0.6% of their mean size) from canonical CCSD(T) on average, and at most 0.04 eV (3%), and bound every complex a little too weakly.", "charges_and_bond_orders": "Charges, Wiberg's bond orders (both in intrinsic atomic orbitals) and frontier levels are ωB97M-V's in SMD. Atoms are numbered by their lines in that point's own structure, and angles are in degrees.", "free_energies": "A free energy adds to each method's energy the zero-point and thermal terms of a rigid rotor and harmonic oscillator, with Grimme's free-rotor entropy for soft modes, at 1 mol/L. Each state is the lowest arrangement that was found for it, with no symmetry number or entropy of conformers, so values are for one bond. Changes of conformer and of hydrogen bonds, the moves of protons away from an intermediate's centre or within the reactants' and products' complexes, and a metal's uptake of water are all taken to be fast.", "barriers_and_rates": "The barrier is the largest rise in free energy along the path, from the separate reactants, their complex, or any intermediate that is reached before that rise's top. B3LYP-D4, with estimated thermal terms, judges which minima off the path are so reached. But where such a minimum seemed deep enough to raise the barrier, and its way in lay within about 30 kJ/mol of that top, ωB97M-V at 25 °C settles it for all methods. Every method's barrier is along the path that is lowest by ωB97M-V, which needn't be its own lowest. Rates are Eyring's, with no tunnelling or recrossing. The continuum is that of pure water at 25 °C at every temperature, which is a rough stand-in for a hot or concentrated bath, and its own entropy is counted in the energy. Bringing molecules together costs a gas's entropy here, so a barrier from the separate reactants probably grows too fast with temperature, by roughly 15 kJ/mol in 100 K, and these rates give no reliable activation energy."}, "known_errors": "These calculations missed their check against measurements, in every method. On 31 measured rates of molecules in water, ωB97M-V's barriers are 13 kJ/mol (17%) off on average, which is over a hundredfold in rate. It orders 49 of 53 clearly different pairs of molecules' rates rightly, but its differences are about as far off as the measured ones are large. Against 19 etch rates of Si, Ge and their compounds, each taken as one site's barrier, it's 27 kJ/mol (30%) off, and orders only 16 of 21 clear pairs rightly, so it doesn't predict selectivities. Its 22 activation energies are 30 kJ/mol (51%) too low on average. No molecule tested an oxidation, fluoride's attack on Si, or any bond of Si or Ge but Si–O, and nothing tested HfO₂, ZrO₂, a low-k film or any III–V compound but AlN. For metals, ωB97M-V's barriers are 15 kJ/mol (29%) too low on average for eight exchanges on dissolved Al and Ga. Against nine etch rates of metals' oxides they are 44 (54%) too low, and order only 8 of 14 clear pairs rightly. Water's own path also runs in such a bath, so a barrier above water's doesn't mean that this etchant slows the step. In our own tests, three new searches in place of the one, with an earlier and less thorough way of following them up, moved 102 barriers by 4 kJ/mol (6%) on average, 13 of them by over 10, and by at most 26. Converging and vibrating the structures again in a triple-zeta basis on every atom moved 21 smaller cases' barriers by 1.2 kJ/mol (1.4%) on average, and by at most 4. The forces leave out the grid's response. Adding it, on a finer grid, moved 34 structures' free energies by 0.3 kJ/mol on average (0.4% of a typical barrier), and by at most 3.", "separate_reactants": {"about": "The zero of every level is the cluster alone at 1 mol/L, and the etchant together with its waters at 1 mol/L, each in the continuum. The cluster's form has OH(Al) and OH(Al)(Al) in place of the named form's O(Al)(Al) and OH₂(Al), since none was found that is clearly lower by ωB97M-V. Its metal has taken up no more water there, so the other levels include any that it then binds.", "cluster": {"centre": "Al6", "centre's_charge": 1.58, "centre's_neighbours": [{"atoms": "Al6–O5", "group": "OH(Al), which leaves", "length_ang": 1.843, "bond_order": 0.41, "charge": -0.9, "hydrogen_bonds_accepted": 0}, {"atoms": "Al6–O7", "group": "OH", "length_ang": 1.738, "bond_order": 0.66, "charge": -0.99, "hydrogen_bonds_accepted": 0, "angle_from_the_leaving_atom": 109}, {"atoms": "Al6–O8", "group": "OH", "length_ang": 1.74, "bond_order": 0.66, "charge": -0.99, "hydrogen_bonds_accepted": 0, "angle_from_the_leaving_atom": 112}, {"atoms": "Al6–O9", "group": "OH", "length_ang": 1.78, "bond_order": 0.53, "charge": -0.9, "hydrogen_bonds_accepted": 1, "angle_from_the_leaving_atom": 97}], "highest_filled_eV": -10.886, "lowest_empty_eV": 0.419}, "etchant_with_its_waters": {"molecules": "H₃O⁺ + 3 H₂O", "highest_filled_eV": -12.24, "imaginary_modes_counted_as_real_per_cm": ["30i"]}}, "mechanism": "hydrolysis, in which the metal's uptake of water isn't counted as a step of its own", "lowest_path_found": [{"point": "the reactants' complex", "molecules": "Al₂H₁₃O₉⁺ + 2 H₂O", "free_energy_at_25_C_kJ_per_mol": {"ωB97M-V": -46.8, "PBE0-D3(BJ)": -39.3, "r²SCAN-D4": -48.8, "LC-ωPBE-D3(BJ)": -41.6, "CCSD(T)": -41.9, "ωB97M-V in C-PCM": -64.6}, "energy_without_thermal_terms_by_ωB97M-V_kJ_per_mol": -129.9, "centre": "Al6", "centre's_charge": 1.49, "centre's_neighbours": [{"atoms": "Al6–O5", "group": "OH(Al), which leaves", "length_ang": 1.903, "bond_order": 0.38, "charge": -0.89, "hydrogen_bonds_accepted": 0}, {"atoms": "Al6–O7", "group": "OH₂", "length_ang": 2.006, "bond_order": 0.31, "charge": -0.69, "hydrogen_bonds_accepted": 0, "angle_from_the_leaving_atom": 85}, {"atoms": "Al6–O8", "group": "OH₂", "length_ang": 1.933, "bond_order": 0.37, "charge": -0.72, "hydrogen_bonds_accepted": 0, "angle_from_the_leaving_atom": 90}, {"atoms": "Al6–O9", "group": "OH₂", "length_ang": 1.942, "bond_order": 0.36, "charge": -0.72, "hydrogen_bonds_accepted": 0, "angle_from_the_leaving_atom": 87}, {"atoms": "Al6–O11", "group": "OH", "length_ang": 1.791, "bond_order": 0.58, "charge": -1.01, "hydrogen_bonds_accepted": 0, "angle_from_the_leaving_atom": 176}, {"atoms": "Al6–O13", "group": "OH₂", "length_ang": 1.934, "bond_order": 0.36, "charge": -0.72, "hydrogen_bonds_accepted": 0, "angle_from_the_leaving_atom": 87}], "imaginary_modes_counted_as_real_per_cm": ["15i"]}, {"point": "saddle 1", "what": "Between the two ends of its descents, Al6–O5 breaks.", "unstable_mode_per_cm": "99i", "that_mode_mostly_changes": ["O5–Al6"], "free_energy_at_25_C_kJ_per_mol": {"ωB97M-V": 8.1, "PBE0-D3(BJ)": 10.6, "r²SCAN-D4": -1.0, "LC-ωPBE-D3(BJ)": 11.8, "CCSD(T)": 16.5, "ωB97M-V in C-PCM": 5.6}, "energy_without_thermal_terms_by_ωB97M-V_kJ_per_mol": -86.1, "centre": "Al6", "centre's_charge": 1.52, "centre's_neighbours": [{"atoms": "Al6–O5", "group": "OH(Al), which leaves", "length_ang": 2.79, "bond_order": 0.11, "charge": -0.89, "hydrogen_bonds_accepted": 1}, {"atoms": "Al6–O7", "group": "OH₂", "length_ang": 1.908, "bond_order": 0.38, "charge": -0.72, "hydrogen_bonds_accepted": 0, "angle_from_the_leaving_atom": 84}, {"atoms": "Al6–O8", "group": "OH₂", "length_ang": 1.892, "bond_order": 0.4, "charge": -0.72, "hydrogen_bonds_accepted": 0, "angle_from_the_leaving_atom": 74}, {"atoms": "Al6–O9", "group": "OH₂", "length_ang": 1.907, "bond_order": 0.39, "charge": -0.72, "hydrogen_bonds_accepted": 0, "angle_from_the_leaving_atom": 82}, {"atoms": "Al6–O11", "group": "OH", "length_ang": 1.755, "bond_order": 0.63, "charge": -0.99, "hydrogen_bonds_accepted": 0, "angle_from_the_leaving_atom": 178}, {"atoms": "Al6–O13", "group": "OH₂", "length_ang": 1.891, "bond_order": 0.4, "charge": -0.73, "hydrogen_bonds_accepted": 0, "angle_from_the_leaving_atom": 75}]}, {"point": "the products' complex", "molecules": "AlH₁₁O₆²⁺ + AlH₄O₄⁻ + H₂O", "free_energy_at_25_C_kJ_per_mol": {"ωB97M-V": -29.7, "PBE0-D3(BJ)": -20.6, "r²SCAN-D4": -32.0, "LC-ωPBE-D3(BJ)": -23.8, "CCSD(T)": -24.4, "ωB97M-V in C-PCM": -42.6}, "energy_without_thermal_terms_by_ωB97M-V_kJ_per_mol": -113.9, "centre": "Al6", "centre's_charge": 1.49, "centre's_neighbours": [{"atoms": "Al6–O5", "group": "OH(Al), which leaves", "length_ang": 6.037, "bond_order": 0, "charge": -0.98, "hydrogen_bonds_accepted": 0}, {"atoms": "Al6–O7", "group": "OH₂", "length_ang": 1.922, "bond_order": 0.38, "charge": -0.73, "hydrogen_bonds_accepted": 0}, {"atoms": "Al6–O8", "group": "OH₂", "length_ang": 1.995, "bond_order": 0.31, "charge": -0.69, "hydrogen_bonds_accepted": 0}, {"atoms": "Al6–O10", "group": "OH₂", "length_ang": 1.921, "bond_order": 0.37, "charge": -0.73, "hydrogen_bonds_accepted": 0}, {"atoms": "Al6–O11", "group": "OH", "length_ang": 1.789, "bond_order": 0.58, "charge": -1.01, "hydrogen_bonds_accepted": 0}, {"atoms": "Al6–O12", "group": "OH₂", "length_ang": 1.968, "bond_order": 0.34, "charge": -0.71, "hydrogen_bonds_accepted": 0}, {"atoms": "Al6–O13", "group": "OH₂", "length_ang": 1.917, "bond_order": 0.38, "charge": -0.74, "hydrogen_bonds_accepted": 0}]}], "barrier": {"at_25_C_kJ_per_mol": {"ωB97M-V": 54.9, "PBE0-D3(BJ)": 49.9, "r²SCAN-D4": 47.7, "LC-ωPBE-D3(BJ)": 53.4, "CCSD(T)": 58.4, "ωB97M-V in C-PCM": 70.2}, "range_over_the_methods_kJ_per_mol": 22.5, "that_range_as_percent_of_ωB97M-V's_barrier": 41, "by_ωB97M-V_it_runs": "from the reactants' complex to saddle 1", "its_parts_by_ωB97M-V_kJ_per_mol": {"energy_in_a_vacuum": 109.8, "the_continuum": -65.9, "zero_point_energy": 2.8, "thermal_enthalpy": -6.4, "minus_T_times_entropy": 14.7}, "the_same_rise_by_the_structures'_B3LYP-D4_kJ_per_mol": 49.9}, "rates": [{"celsius": 25, "barrier_by_ωB97M-V_kJ_per_mol": 54.9, "log10_of_the_rate_per_second_with_1_mol_per_L_of_etchant": {"ωB97M-V": 3.2, "PBE0-D3(BJ)": 4.0, "r²SCAN-D4": 4.4, "LC-ωPBE-D3(BJ)": 3.4, "CCSD(T)": 2.6, "ωB97M-V in C-PCM": 0.5}}, {"celsius": 80, "barrier_by_ωB97M-V_kJ_per_mol": 57.4, "log10_of_the_rate_per_second_with_1_mol_per_L_of_etchant": {"ωB97M-V": 4.4, "PBE0-D3(BJ)": 5.1, "r²SCAN-D4": 5.4, "LC-ωPBE-D3(BJ)": 4.6, "CCSD(T)": 3.9, "ωB97M-V in C-PCM": 2.1}}, {"celsius": 160, "barrier_by_ωB97M-V_kJ_per_mol": 61.2, "log10_of_the_rate_per_second_with_1_mol_per_L_of_etchant": {"ωB97M-V": 5.6, "PBE0-D3(BJ)": 6.2, "r²SCAN-D4": 6.4, "LC-ωPBE-D3(BJ)": 5.8, "CCSD(T)": 5.2, "ωB97M-V in C-PCM": 3.7}}], "net_reaction": {"about": "That bond's reaction with the neutral reagent, between separate molecules in the continuum with no explicit water, each at 1 mol/L but for water, which is pure. The form of [OH][Al]([OH])(<-[OH2])[O][Al]([OH])([OH])<-[OH2] that is used has OH(Al) and OH(Al)(Al) in place of the named form's O(Al)(Al) and OH₂(Al), since none was found that is clearly lower by ωB97M-V. Against eight measured equilibria, ωB97M-V's net reactions are 28 kJ/mol (109%) too favourable for the four in which HF replaces a borate's OH, and 6 (47%) off on average for the rest.", "smiles": "O + [OH][Al]([OH])(<-[OH2])[O][Al]([OH])([OH])<-[OH2] >> [OH][Al]([OH])([OH])<-[OH2] + [OH][Al]([OH])([OH])<-[OH2]", "free_energy_at_25_C_kJ_per_mol": {"ωB97M-V": 35.4, "PBE0-D3(BJ)": 43.2, "r²SCAN-D4": 42.8, "LC-ωPBE-D3(BJ)": 40.5, "CCSD(T)": 34.5, "ωB97M-V in C-PCM": 46.8}, "energy_without_thermal_terms_by_ωB97M-V_kJ_per_mol": 63.4}, "starts_in_the_search": 11946, "series": ["M(OH)₂(H₂O)–OM(OH)₂(H₂O), in which what changes is the element M", "Al(OH)₂(H₂O)–OAl(OH)₂(H₂O) with each etchant"], "structures_ang": {"the separate cluster": ["O 0.049 1.513 2.774", "Al 0.644 0.962 1.247", "O 1.900 2.035 0.735", "O 1.195 -0.788 1.272", "O -0.693 0.722 0.037", "Al -0.977 -0.508 -1.306", "O -2.682 -0.808 -1.462", "O -0.432 0.077 -2.851", "O -0.001 -1.826 -0.615", "H -0.659 1.019 3.208", "H 2.317 1.891 -0.125", "H 0.782 -1.362 0.474", "H 2.133 -1.009 1.392", "H -3.151 -1.209 -0.719", "H 0.498 0.324 -2.942", "H -1.387 1.401 0.088", "H 0.463 -2.435 -1.207"], "the reactants' complex": ["O -0.681 2.164 0.963", "Al -1.300 0.564 1.381", "O -0.854 0.019 2.987", "O -3.003 0.493 0.967", "O -0.340 -0.525 0.303", "Al 0.992 -0.379 -1.048", "O 0.816 -2.372 -1.191", "O 1.035 1.537 -0.801", "O 2.291 -0.721 0.354", "O -2.935 0.359 -1.732", "O 2.252 -0.379 -2.321", "O 1.814 -0.311 2.895", "O -0.462 -0.258 -2.317", "H -1.312 2.856 0.724", "H -1.240 0.446 3.763", "H 0.380 1.919 -0.111", "H -3.551 -0.194 1.374", "H 1.593 -2.889 -0.920", "H 1.906 1.925 -0.624", "H 3.216 -0.503 0.167", "H 2.108 -0.531 1.331", "H -3.542 -0.325 -2.053", "H -0.558 -1.462 0.428", "H -3.052 0.377 -0.742", "H 2.497 0.485 -2.676", "H -1.415 -0.016 -2.076", "H 2.235 0.501 3.216", "H 0.835 -0.165 3.014", "H 0.545 -2.718 -2.058", "H -0.268 0.101 -3.196"], "saddle 1": ["O -2.450 0.098 -0.704", "Al -1.135 -0.420 -1.798", "O -0.604 -2.077 -1.437", "O -1.608 -0.106 -3.443", "O 0.262 0.436 -1.122", "Al 0.580 -0.184 1.580", "O -1.313 -0.423 1.557", "O 0.226 1.673 1.506", "O 2.415 0.125 1.166", "O -1.958 2.516 0.419", "O 0.738 -0.549 3.289", "O 2.832 -0.053 -1.360", "O 0.743 -1.843 0.687", "H -3.363 -0.181 -0.859", "H -1.226 -2.814 -1.509", "H -0.633 2.038 1.085", "H -1.044 -0.431 -4.157", "H -1.859 -0.247 0.713", "H 0.946 2.267 1.242", "H 2.709 0.050 0.190", "H 2.882 0.873 1.571", "H -2.236 1.717 -0.099", "H 0.209 1.401 -1.102", "H -1.799 3.212 -0.237", "H 1.627 -0.702 3.632", "H 0.185 -2.027 -0.173", "H 3.015 -0.961 -1.648", "H 1.842 0.070 -1.448", "H -1.620 -1.268 1.923", "H 1.636 -2.191 0.536"], "the products' complex": ["O -0.223 -2.576 0.358", "Al -1.114 -2.367 -1.166", "O -2.545 -1.418 -0.713", "O -0.286 -1.205 -2.225", "O -1.393 -3.939 -1.874", "Al -0.179 1.358 0.756", "O -1.845 0.960 -0.115", "O -0.153 3.033 -0.328", "O 3.294 0.125 0.248", "O -0.168 -0.358 1.619", "O -0.879 2.224 2.156", "O 1.599 1.806 1.471", "O 0.778 0.596 -0.720", "H 0.629 -3.035 0.342", "H -3.150 -1.787 -0.055", "H 0.504 3.111 -1.040", "H 0.368 -1.545 -2.851", "H -2.104 1.527 -0.857", "H -0.137 3.869 0.166", "H 4.108 0.438 -0.177", "H 3.517 -0.732 0.647", "H -0.737 -0.447 2.399", "H -1.782 -3.983 -2.757", "H -0.163 -1.260 1.124", "H -1.843 2.241 2.191", "H 0.348 -0.095 -1.340", "H 2.364 1.237 1.201", "H 1.638 1.915 2.435", "H -2.148 0.000 -0.338", "H 1.702 0.303 -0.555"]}, "run_times": ["search by a learned potential (OrbMol-v2) plus a model of solvation (30 atoms): 755 s on 32 vCPUs (AMD EPYC).", "convergence of saddles, with the descents to their ends, by B3LYP-D4 in C-PCM water, in PySCF (30 atoms): 1,013 s on 16 vCPUs (AMD EPYC).", "relaxation of the lowest candidates by B3LYP-D4 in C-PCM water, in PySCF, 3 runs (30 atoms): 503 to 686 s each on 16 vCPUs (AMD EPYC).", "search by a learned potential (OrbMol-v2) plus a model of solvation, 7 runs (13 to 30 atoms): 77 to 817 s each on 16 vCPUs (AMD EPYC, Intel Xeon).", "vibrations by B3LYP-D4 in C-PCM water, in PySCF, 3 runs (30 atoms): 773 to 975 s each on 32 vCPUs (AMD EPYC).", "def2-TZVPD single points in PySCF, in four functionals in SMD water, and in ωB97M-V also in C-PCM and a vacuum, 4 runs (30 atoms): 797 to 946 s each on 8 vCPUs (AMD EPYC, Intel Xeon).", "relaxation of the lowest candidates by B3LYP-D4 in C-PCM water, in PySCF, 2 runs (17 atoms): 181 to 202 s each on 8 vCPUs (AMD EPYC, Intel Xeon).", "vibrations by B3LYP-D4 in C-PCM water, in PySCF, 2 runs (17 atoms): 223 to 370 s each on 16 vCPUs (AMD EPYC).", "def2-TZVPD single points in PySCF, in four functionals in SMD water, and in ωB97M-V also in C-PCM and a vacuum, 5 runs (3 to 17 atoms): 18 to 396 s each on 4 vCPUs (AMD EPYC).", "relaxation of the lowest candidates by B3LYP-D4 in C-PCM water, in PySCF, 3 runs (3 to 13 atoms): 17 to 145 s each on 4 vCPUs (AMD EPYC).", "vibrations by B3LYP-D4 in C-PCM water, in PySCF, 3 runs (3 to 13 atoms): 7 to 184 s each on 4 vCPUs (AMD EPYC, Intel Xeon).", "search by a learned potential (OrbMol-v2) plus a model of solvation, 2 runs (3 to 10 atoms): 10 to 229 s each on 4 vCPUs (AMD EPYC)."]}